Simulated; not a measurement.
{"formula": "AgZn2AlSe4", "space_group": "I-42m", "property": "point defect", "of": {"defect": "Al on Zn's site"}, "method": {"name": "r²SCAN supercell at one k-point, searched from several starting structures in PBEsol, corrected for its size, and set against HSE06's band edges", "program": "VASP 6.6.1, with our DFT code for the band edges and the permittivity, and pydefect 0.10.1 for the correction"}, "notes": ["Charges from +1 to −1 were calculated, in a supercell of 48 atoms whose images lie 10.8 Å apart. There, at one mean-value k-point, away from Γ, VASP relaxed eleven defect structures with PBEsol, and then, with r²SCAN, the best at each charge that the defect held. A relaxation stops, often at its first step in the second functional, once it is predicted to gain under 4 meV more in the first or 8 meV in the second, and that gain is counted. One that runs out of steps may have up to 50 meV left. The size correction (after Kumagai and Oba) uses a static permittivity of 9.0 to 9.3 by axis.", "Only the nearest neighbours are listed, so longer bonds may be left out.", "The remaining notes are on the crystal's structure and ground state.", "r²SCAN puts Cu's and Ag's filled d levels too high, so such a compound's gap is typically 0.6 to 1.1 eV too narrow, and can close."], "caution": "Some of these results are doubtful; see the notes after them.", "structure": {"cell": {"a": 5.813, "c": 11.202}, "sites": [["Ag", "2a", 0, 0, 0], ["Zn", "4d", 0, 0.5, 0.25], ["Al", "2b", 0, 0, 0.5], ["Se", "8i", 0.2328, 0.2328, 0.3714]], "relaxed_in": "r²SCAN", "starting_structure": "a calculated one, made by putting other elements into a structure from the Materials Project or the Crystallography Open Database and relaxing it with the learned potential PET-OMat"}, "values": {"host_band_gap_eV": 2.21, "stable_charges": [1, 0], "transition_levels": [{"charges": "+1/0", "above_valence_band_eV": 2.19, "below_conduction_band_eV": 0.02, "kind": "shallow donor"}], "formation_energy_with_fermi_level_at_valence_band_top_eV": {"+1": -0.85, "0": 1.34}, "formation_energy_with_fermi_level_in_mid_gap_eV": 0.26, "growth_for_these_energies": {"favours_the_defect": "most", "chemical_potentials_from_elements_at_0_K_eV": {"Al": -1.59, "Zn": -1.02}, "in_equilibrium_with": ["the phases into which the crystal would decompose, in its place", "elemental Ag", "solid ZnSe from the Materials Project", "solid AgAlSe₂ from the Materials Project", "solid ZnAl₂Se₄ from the Materials Project"]}, "opposite_growth": {"chemical_potentials_from_elements_at_0_K_eV": {"Al": -2.7, "Zn": -1.67}, "in_equilibrium_with": ["the phases into which the crystal would decompose, in its place", "solid ZnSe from the Materials Project", "solid AgAlSe₂ from the Materials Project", "solid AgSe₂ (structure by analogy)", "solid Ag₉AlSe₆ from the Materials Project"], "adds_to_formation_energy_eV": 0.46}}, "ground_state": {"method": "r²SCAN", "program": "our DFT code", "energy_above_hull_meV_per_atom": 10, "magnetic_order": "none"}, "notes_on_the_results": {"notes": ["Aligned by the mean electrostatic potential, HSE06's valence-band top lies 0.39 eV below r²SCAN's, and its conduction-band bottom 0.17 eV above r²SCAN's, whose gap is 1.65 eV with the supercell's settings. Unless it is said below, a deep level stays put while those edges move, so its depth changes by that edge's shift.", "The level (+1/0) is shallow: no deeper state of its electron was found by a search that began in PBEsol, and a hydrogen-like model with a calculated band mass of 0.15 free-electron masses binds it by roughly 0.025 eV.", "At a charge of +1, it has 4 Se at 2.42 Å, where Zn had 4 Se at 2.47 Å.", "These energies put the crystal 10 meV per atom above its competing phases of other formulas, which is within the functional's error, so it is taken as level with them, which narrows the chemical potentials' range or fixes them.", "With the Fermi level at the valence-band top, the formation energy is 4.48 eV at a charge of −1. By these runs that charge is never stable, and in a larger cell the defect may not keep it.", "With the Fermi level less than 0.85 eV above the valence-band top its energy is below zero, so it would form until it had pushed the Fermi level back."], "on_the_method": {"known_error": "This sort of defect wasn't checked systematically, but donors' levels deeper than 0.1 eV were 0.4 eV from measured ones on average, and anion vacancies' 0.6 eV; formation energies were 0.5 eV off for Schottky and Frenkel pairs, nearly all in halides, and a like calculation of neutral oxygen vacancies was 0.8 eV off."}}, "run_times": {"this_property": ["Our DFT code, r²SCAN single point (8 atoms, 75 k-points): 8 s on 4 vCPUs (Intel Xeon Platinum 8488C).", "Our DFT code, HSE06 single point with band energies (8 atoms, 75 k-points, bands at 3 k-points): 44 s on 16 vCPUs (Intel Xeon).", "Our DFT code, r²SCAN single point with band energies (8 atoms, 5×5×5 k-mesh, bands at 4 k-points): 10 s on 4 vCPUs (Intel Xeon).", "Our DFT code, r²SCAN DFPT Γ-point phonons, permittivity and Born charges with their ground state (8 atoms, 75 k-points, 7×7×7 k-mesh for the density and further k-points of its own for the field's response): 45 s on 16 vCPUs (AMD EPYC).", "pydefect, finite-size charge corrections, 10 runs: 2 to 3 s each on 4 vCPUs (AMD EPYC), summing to 21 s.", "Its runs, timed or not, include those on the perfect crystal, and any on an element, but not those behind its hull of competing phases."]}}